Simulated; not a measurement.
{"formula": "La3NiAl2O9", "space_group": "P321", "property": "electric field gradients and quadrupole couplings", "method": {"name": "r²SCAN+U (U = 2.4 eV on Ni)", "program": "our DFT code", "known_error": "In our tests on 74 crystals, none a known magnet or with a U, 83 quadrupole couplings lay typically 10% from the measured ones, but small ones can be far off, and in four salts with nearly degenerate d orbitals Fe's Mössbauer splittings were mostly 1.6 to 3 times too large."}, "notes": ["The gradients are for atoms at rest. Vzz is the tensor's principal value of largest size. A coupling is the size of eQVzz/h, for the isotope's tabulated quadrupole moment Q (Stone, IAEA, INDC(NDS)-0833, 2021). A site's number counts its element's sites in the structure's order.", "The gradient at Ni is less sure than the known error says. In our repeats of gradients over 0.3 × 10²¹ V/m² that passed our other checks, our DFT code's and VASP's sizes differed by over a quarter at 17 of 48 sites of Ni and 12 of 44 of Ir, against 4% of all others.", "The gradients are those of the magnetic state, whose order, uneven filling of the orbitals or slight distortion can give a site a gradient or an asymmetry that the structure's symmetry forbids. Where it makes a site's atoms differ, the largest is given. An NQR line leaves out the hyperfine field of that order, which would split it.", "The remaining notes are on the crystal's structure and ground state.", "r²SCAN+U can choose the wrong magnetic order, or give one to a crystal that really has none."], "caution": "The crystal's structure or ground state is in some doubt; see the notes after the results.", "values": {"sites": {"La1": {"Vzz_1e21_V_per_m2": 3.37, "asymmetry": 0.0, "isotope": "139La", "quadrupole_coupling_size_MHz": 16.8, "highest_NQR_line_MHz": 3.59}, "La2": {"Vzz_1e21_V_per_m2": 2.5, "asymmetry": 0.0, "isotope": "139La", "quadrupole_coupling_size_MHz": 12.4, "highest_NQR_line_MHz": 2.66}, "La3": {"Vzz_1e21_V_per_m2": 4.88, "asymmetry": 0.0, "isotope": "139La", "quadrupole_coupling_size_MHz": 24.3, "highest_NQR_line_MHz": 5.21}, "La4": {"Vzz_1e21_V_per_m2": 2.85, "asymmetry": 0.0, "isotope": "139La", "quadrupole_coupling_size_MHz": 14.2, "highest_NQR_line_MHz": 3.04}, "Ni": {"Vzz_1e21_V_per_m2": 0.09, "asymmetry": 0.0, "isotope": "61Ni", "quadrupole_coupling_size_MHz": 0.362, "highest_NQR_line_MHz": 0.181}, "Al1": {"Vzz_1e21_V_per_m2": 0.09, "asymmetry": 0.0, "Vzz_axis": "along c", "isotope": "27Al", "quadrupole_coupling_size_MHz": 0.328, "highest_NQR_line_MHz": 0.098}, "Al2": {"Vzz_1e21_V_per_m2": 0.14, "asymmetry": 0.0, "Vzz_axis": "along c", "isotope": "27Al", "quadrupole_coupling_size_MHz": 0.496, "highest_NQR_line_MHz": 0.149}, "O1": {"Vzz_1e21_V_per_m2": 13.5, "asymmetry": 0.02, "isotope": "17O", "quadrupole_coupling_size_MHz": 8.35, "highest_NQR_line_MHz": 2.51}, "O2": {"Vzz_1e21_V_per_m2": 2.38, "asymmetry": 0.25, "isotope": "17O", "quadrupole_coupling_size_MHz": 1.48, "highest_NQR_line_MHz": 0.437}, "O3": {"Vzz_1e21_V_per_m2": 6.14, "asymmetry": 0.11, "isotope": "17O", "quadrupole_coupling_size_MHz": 3.8, "highest_NQR_line_MHz": 1.14}, "O4": {"Vzz_1e21_V_per_m2": 2.4, "asymmetry": 0.23, "isotope": "17O", "quadrupole_coupling_size_MHz": 1.48, "highest_NQR_line_MHz": 0.441}}}, "structure": {"cell": {"a": 5.401, "c": 13.138}, "sites": [["La", "1a", 0, 0, 0], ["La", "1b", 0, 0, 0.5], ["La", "2d", "1/3", "2/3", 0.166], ["La", "2d", "1/3", "2/3", 0.6673], ["Ni", "2d", "1/3", "2/3", 0.9143], ["Al", "2c", 0, 0, 0.2532], ["Al", "2d", "1/3", "2/3", 0.4174], ["O", "3e", 0.4576, 0, 0], ["O", "3f", 0.5346, 0, 0.5], ["O", "6g", 0.1209, 0.7938, 0.8308], ["O", "6g", 0.1311, 0.3332, 0.3344]], "relaxed_in": "r²SCAN+U (U = 2.4 eV on Ni)", "starting_structure": "a calculated one from the Open Quantum Materials Database"}, "ground_state": {"method": "r²SCAN+U", "program": "our DFT code", "energy_above_hull_meV_per_atom": 11, "magnetic_order": "ferromagnetic", "kind_of_order_is_decided_in_this_method": false}, "notes_on_the_results": {"notes": ["By Löwdin's projections, Al1's p orbital along the axis of Vzz holds 0.46 electrons, and the two across it 0.46 each on average; Al2's p orbital along the axis of Vzz holds 0.46 electrons, and the two across it 0.46 each on average. These counts move charge from anions to cations, so they compare only between sites with like neighbours, and to about 0.03 electron. In our tests an imbalance of under 0.2 electron followed the gradient poorly.", "At La1, La2, La3, La4, Ni, O1, O2, O3 and O4, a coarser mesh of k-points may change the gradient by up to a quarter, or by 0.04 × 10²¹ V/m² where it is small.", "The remaining notes are on the crystal's structure and ground state.", "The magnetic order is undecided, since the lowest states are too close to rank with confidence.", "The Ni ions lie on a symmetry axis and, by a rough count from the net moment, may have their d level partly filled, and no run started from a Jahn–Teller distortion that alternates from ion to ion. So r²SCAN+U could have missed a gap that needs such a distortion, or an order of the orbitals or charges.", "The electrons with a U may settle in several states, and this is the lowest that a search found in this cell.", "The crystal comes out as a metal with its U, which suits insulators: a U favours moments, and an order of charges or orbitals that would open a gap can be missed."]}, "run_times": {"this_property": ["Our DFT code, r²SCAN+U single point with electric field gradients, 2 runs (30 atoms, spin-polarised): 66 s (243 k-points) and 99 s (400 k-points) on 16 vCPUs (AMD EPYC).", "Our DFT code, r²SCAN+U single point (30 atoms, 324 k-points, spin-polarised): 1.8 min on 16 vCPUs (AMD EPYC).", "Together these used 73 vCPU-minutes."]}}